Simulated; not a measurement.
{"formula": "Li4NiV3(PO4)4", "space_group": "Pm", "property": "relaxed structure and formation energy", "method": {"name": "r²SCAN+U (U = 2.4 eV on Ni and 1 eV on V)", "program": "dft", "known_error": "On oxides and halides with a U in our tests, it missed measured formation enthalpies by 0.03 eV per atom and volumes by 1% on average. Its competing phases and elements may have used any of our builds. Put on one zero, their energies agreed within 0.13 meV per atom in nine of ten, but about one magnetic run in fifty ended in another state."}, "notes": ["A learned potential took the relaxation's first steps, and DFT finished it. No distortion of lower symmetry was looked for, except any that an order of spins or orbitals brings, so the crystal may be unstable against one.", "The hull is built from a list of measured and predicted phases of these elements, in the same method. Most of those were relaxed by a learned potential and then loosely by DFT, which in a few left the potential's cell as it was.", "The energies of the metals with a U, and of O₂, F₂ and Cl₂, each have a shift that is fitted to measured formation enthalpies.", "A label such as Li1 counts that element's sites, in the structure's order.", "The formation energy is relative to bcc Li, Ni's fitted energy, V's fitted energy, black P (measured enthalpies usually start from red P or else from white P, which lies higher) and O₂'s fitted energy.", "In our tests on oxides, the gap in r²SCAN with a U missed measured ones by 0.5 eV on average, and was about as often too wide as too narrow.", "r²SCAN+U can choose the wrong magnetic order, or give one to a crystal that really has none."], "caution": "Some of these results are doubtful; see the notes after them.", "structure": {"cell": {"a": 4.693, "b": 5.969, "c": 10.26, "beta": 90.07}, "sites": [["Li", "2c", 0, 0.2494, 0], ["Li", "2c", 0.4984, 0.2503, 0.5067], ["Ni", "1a", 0.0187, 0, 0.7288], ["V", "1a", 0.4815, 0, 0.2313], ["V", "1b", 0.5187, 0.5, 0.7769], ["V", "1b", 0.9793, 0.5, 0.2785], ["P", "1a", 0.5885, 0, 0.9089], ["P", "1a", 0.9124, 0, 0.4179], ["P", "1b", 0.0842, 0.5, 0.5967], ["P", "1b", 0.4098, 0.5, 0.0939], ["O", "1a", 0.2365, 0, 0.412], ["O", "1a", 0.2638, 0, 0.9017], ["O", "1a", 0.7047, 0, 0.0493], ["O", "1a", 0.7932, 0, 0.5577], ["O", "1b", 0.2091, 0.5, 0.458], ["O", "1b", 0.2886, 0.5, 0.9546], ["O", "1b", 0.734, 0.5, 0.0985], ["O", "1b", 0.76, 0.5, 0.5986], ["O", "2c", 0.2195, 0.2935, 0.6676], ["O", "2c", 0.2719, 0.2949, 0.1641], ["O", "2c", 0.7298, 0.204, 0.8392], ["O", "2c", 0.7732, 0.2044, 0.3473]], "relaxed_in": "r²SCAN+U (U = 2.4 eV on Ni and 1 eV on V)", "before_relaxation": {"source": "a calculated one from the Materials Project", "space_group": "Pm", "cell": {"a": 4.757, "b": 6.075, "c": 10.429, "beta": 90.09}, "sites": [["Li", "2c", 0, 0.2492, 0], ["Li", "2c", 0.4994, 0.2506, 0.5031], ["Ni", "1a", 0.0158, 0, 0.7257], ["V", "1a", 0.4845, 0, 0.2271], ["V", "1b", 0.5171, 0.5, 0.7766], ["V", "1b", 0.9833, 0.5, 0.2784], ["P", "1a", 0.5879, 0, 0.9056], ["P", "1a", 0.9157, 0, 0.4133], ["P", "1b", 0.0817, 0.5, 0.5961], ["P", "1b", 0.413, 0.5, 0.0937], ["O", "1a", 0.2385, 0, 0.4073], ["O", "1a", 0.2646, 0, 0.8991], ["O", "1a", 0.705, 0, 0.0451], ["O", "1a", 0.7978, 0, 0.5521], ["O", "1b", 0.209, 0.5, 0.4587], ["O", "1b", 0.2913, 0.5, 0.956], ["O", "1b", 0.7361, 0.5, 0.098], ["O", "1b", 0.7591, 0.5, 0.5968], ["O", "2c", 0.2145, 0.2947, 0.6667], ["O", "2c", 0.2765, 0.2966, 0.1639], ["O", "2c", 0.729, 0.2017, 0.8362], ["O", "2c", 0.7774, 0.2028, 0.343]]}}, "values": {"formation_energy_eV_per_atom": -2.468, "energy_above_hull_meV_per_atom": 32, "band_gap_eV": 1.41, "gap_is_direct": true, "least_direct_gap_eV": 1.41, "density_g_per_cm3": 3.58, "volume_Å3_per_atom": 10.26, "magnetic_order": "ferrimagnetic", "kind_of_order_is_decided_in_this_method": false, "net_moment_μB_per_formula_unit": 1.0, "dimensions_of_bonding": 3, "is_polar": true, "nearest_neighbours_Å": {"P–O": 1.52, "Ni–O": 2.05, "Li–O": 2.07, "V–O": 2.12}, "neighbours": {"Li1 and Li2": "6 O at 2.07 to 2.20 Å [LiO₆ octahedron, angles 72 to 108°]", "Ni": "6 O at 2.05 to 2.15 Å [NiO₆ octahedron, angles 69 to 114°]", "V1, V2 and V3": "6 O at 2.12 to 2.19 Å [VO₆ octahedron, angles 68 to 113°]", "P1, P2, P3 and P4": "4 O at 1.52 to 1.57 Å", "O1, O3, O5, O6, O7 and O8": "1 P at 1.52 to 1.54 Å, 2 Li at 2.07 to 2.20 Å and 1 V at 2.12 to 2.18 Å", "O2 and O4": "1 P at 1.53 to 1.54 Å, 1 Ni at 2.05 to 2.11 Å and 2 Li at 2.10 to 2.18 Å", "O9 and O11": "1 P at 1.56 to 1.57 Å, 1 Ni at 2.09 to 2.15 Å, 1 Li at 2.10 to 2.12 Å and 1 V at 2.12 to 2.18 Å", "O10 and O12": "1 P at 1.56 Å, 1 Li at 2.10 to 2.13 Å and 2 V at 2.13 to 2.19 Å"}, "shortest_distances_of_other_pairs_Å": {"Li–Li": 2.98, "Li–V": 3.15, "Li–Ni": 3.16, "V–V": 3.82, "Ni–V": 3.83}, "lowest_mixture_of_other_formulas": [{"formula": "VPO4", "space_group": "Cmcm", "share_of_atoms": 0.429, "formation_energy_eV_per_atom": -2.574, "structure_is_from": "the Materials Project"}, {"formula": "Li3PO4", "space_group": "Pmn2_1", "share_of_atoms": 0.286, "formation_energy_eV_per_atom": -2.662, "structure_is_from": "the Materials Project"}, {"formula": "LiVPO4", "space_group": "Cmcm", "share_of_atoms": 0.25, "formation_energy_eV_per_atom": -2.549, "structure_is_from": "the Materials Project"}, {"formula": "Ni", "share_of_atoms": 0.036}], "energy_above_that_mixture_meV_per_atom": 32}, "notes_on_the_results": {"notes": ["Through its 6 O, Li1 shares edges with 2 Li, 1 Ni, 1 V and 2 P, and corners with 4 V and 2 P. Through its 6 O, Li2 shares edges with 2 Li, 2 V and 2 P, and corners with 2 Ni, 2 V and 2 P. Through its 6 O, Ni shares edges with 2 Li and 1 P, and corners with 4 Li, 4 V and 4 P. Through their 6 O, V1 and V3 each share edges with 2 Li and 1 P, and corners with 4 Li, 4 V (V–O–V 124 to 125°) and 4 P. Through its 6 O, V2 shares edges with 2 Li and 1 P, and corners with 4 Li, 4 Ni and 4 P. Through its 4 O, each P shares edges with 2 Li, 0 to 1 Ni and 0 to 1 V, and corners with 2 Li, 0 to 2 Ni and 2 to 4 V.", "No other structure of this formula was found to lie lower.", "The lowest calculated mixture of competing phases rests on the fitted energy of Ni, with which that metal's compounds are usually off by 0.1 eV for each of its atoms, and seldom by over 0.3. Alloys and other metal-rich compounds of Ni are left out in r²SCAN+U, and one of them might lower the mixture.", "The magnetic order is undecided, since the lowest states are too close to rank with confidence.", "Occupations of the d shells' natural orbitals, out of 1 for each spin, with U = 2.4 eV on Ni and 1 eV on V: Ni, majority 1.00 × 5 and minority 1.00 × 3, 0.13, 0.12; V1, majority 0.99 × 3, 0.12 × 2 and minority 0.11 × 2, 0.04, 0.03 × 2; V2, majority 0.99 × 2, 0.98, 0.13 × 2 and minority 0.11 × 2, 0.04, 0.03 × 2; V3, majority 0.99 × 3, 0.13, 0.12 and minority 0.11 × 2, 0.04, 0.03 × 2.", "The band gap is direct, at the zone-boundary point k = (0, 0.5, 0). Both edges of the gap belong to the majority spin. The valence bands are as high at a point near k = (0, 0.4, 0), to within 0.01 eV. The conduction bands are as low at the zone-boundary point k = (0, 0.5, 0.5), to within 0.01 eV. Here k is in the reciprocal axes of the conventional cell."]}, "run_times": {"relaxation_and_ground_state": ["The learned potential PET-OMat, first guess at the structure, which DFT may not use (28 atoms): 11 s on 4 vCPUs (AMD EPYC).", "r²SCAN+U single point, 31 runs (spin-polarised): from 9 s (56 atoms, 12 k-points, light settings) to 74 s (56 atoms, 70 k-points) on 16 vCPUs, summing to 14 min.", "r²SCAN+U single point, 13 runs (28 atoms, light settings): from 13 s to 38 s (both of those: 24 k-points, spin-polarised) on 4 vCPUs, summing to 5.0 min.", "r²SCAN+U relaxation, 3 runs (spin-polarised, 5 steps): from 22 s to 53 s (both of those: 28 atoms, 36 k-points) on 16 vCPUs (Intel Xeon), summing to 1.8 min.", "r²SCAN+U single point with band energies, 2 runs (28 atoms, 140 k-points, spin-polarised): 83 s (bands at 61 k-points) and 2.0 min (bands at 95 k-points) on 16 vCPUs (Intel Xeon).", "Together these used 5.4 vCPU-hours."]}}